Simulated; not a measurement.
{"formula": "Ca4PrO(BO3)3", "space_group": "Cm", "property": "the electronic and static permittivities, Born charges and optical vibrations at Γ", "method": {"name": "the dielectric response, starting from the crystal as relaxed in r²SCANh", "program": "our DFT code", "run_in": "r²SCANh", "as_run": ["Our DFT code calculated the response to a field and the vibrations at Γ by perturbation theory in r²SCANh, for the relaxed crystal. The force constants come from a coarser k-mesh than usual, and are corrected by the change that r²SCAN shows between the two."], "by_quantity": ["birefringence: r²SCANh, of the electrons alone, at long wavelengths; in size", "refractive index: r²SCANh, of the electrons alone, at long wavelengths"], "in_general": "Perturbation theory gives the electronic permittivity and, except in most magnets, the Born charges. Where it can't take the ground state's functional, another stands in. Harmonic vibrations give the ions' part. Against measurements, r²SCAN's electronic permittivity was typically 5% off (HSE06's 2%), at worst 31% high or 66% low, and the top frequency 3%. Across 120 crystals, r²SCAN's static permittivity was typically 4% off below 20, and 21% above. Our DFT code gives the electrons' response and force constants. A repeat uses VASP. Our own scripts take slopes where runs give only forces or Berry phases, impose symmetry and sum rules, find the modes, and apply Gonze and Lee's formulas.", "caveats": ["Our PAW files hold the 4f electrons of Pr in the core, as those of a trivalent ion, so its 4f moments and levels are left out unless a method treats that shell by name."]}, "notes": ["Our DFT code calculated the response to a field and the vibrations at Γ by perturbation theory in r²SCANh, for the relaxed crystal. The force constants come from a coarser k-mesh than usual, and are corrected by the change that r²SCAN shows between the two."], "caution": "Some of these results are doubtful; see the notes after them.", "structure": {"cell": {"a": 8.127, "b": 15.98, "c": 3.613, "beta": 101.44}, "sites": [["Ca", "4b", 0, 0.1138, 0], ["Ca", "4b", 0.1276, 0.3184, 0.3359], ["Pr", "2a", 0.3551, 0, 0.6669], ["B", "2a", 0.7398, 0, 0.3754], ["B", "4b", 0.3122, 0.1953, 0.7571], ["O", "2a", 0.1747, 0, 0.0846], ["O", "2a", 0.5672, 0, 0.2774], ["O", "4b", 0.1588, 0.8308, 0.5585], ["O", "4b", 0.3249, 0.4252, 0.424], ["O", "4b", 0.3237, 0.2699, 0.9468], ["O", "4b", 0.4535, 0.1468, 0.7603]], "relaxed_in": "r²SCANh", "starting_structure": "a measured one from the Crystallography Open Database"}, "values": {"electronic_permittivity": 2.94, "static_permittivity": null, "refractive_index": 1.714, "birefringence": 0.03, "lowest_optical_vibration_at_Γ_in_cm⁻¹": -22, "highest_vibration_at_Γ_without_the_longitudinal_shift_in_cm⁻¹": 1363, "highest_vibration_at_Γ_with_the_longitudinal_shift_in_cm⁻¹": 1376}, "notes_on_the_results": {"notes": ["Electronic permittivity ε∞, with the ions held: 2.96 along b, and from 2.88 to 2.98 in the plane of a and c, with a mean of 2.94. Well below the gap and above the vibrations, the mean gives a refractive index of 1.714, and the birefringence is 0.030.", "Born charges in e, as means over directions, with their range over an element's sites: Ca +2.37 to +2.41, Pr +3.81, B +1.94 to +2.10, O −2.38 to −1.84.", "The static permittivity is too unsure to count as a result. A polar vibration, at 22i cm⁻¹, is too near zero to tell whether the crystal would distort, since for such a vibration a real frequency under 26 cm⁻¹ can't be told from an imaginary one. From the electrons and the real vibrations alone, the static permittivity would be 13.3 along b, and from 8.30 to 10.0 in the plane of a and c, with a mean of 10.5.", "Optical vibrations at Γ, without the longitudinal shift, run from 22i to 1363 cm⁻¹, and number 51. The lowest one's kinetic energy is 52% O, 24% Ca and 24% Pr, and the highest one's 71% B and 29% O. With the field that a long polar wave brings, the highest frequency in any direction is 1376 cm⁻¹.", "By site, the lowest vibration's kinetic energy is 24% Pr, 20% O3, 16% Ca2 and 15% O5."], "on_the_method": {"caveats": ["The static permittivity is too unsure to count as a result. A polar vibration, at 22i cm⁻¹, is too near zero to tell whether the crystal would distort, since for such a vibration a real frequency under 26 cm⁻¹ can't be told from an imaginary one."]}}, "run_times": {"this_calculation": ["Our DFT code, r²SCANh DFPT Γ-point phonons with their ground state (18 atoms, 20 k-points): 43 min on 16 vCPUs (AMD EPYC).", "Our DFT code, r²SCAN DFPT Γ-point phonons with their ground state, 2 runs (18 atoms): 3.6 min (20 k-points) and 9.5 min (48 k-points) on 16 vCPUs.", "Our DFT code, r²SCANh single point (18 atoms, 10 k-points): 39 s on 16 vCPUs (AMD EPYC).", "Our DFT code, r²SCANh DFPT permittivity and Born charges with their ground state (18 atoms, 10 k-points): 2.0 min on 16 vCPUs (AMD EPYC).", "Together these used 16 vCPU-hours."]}}